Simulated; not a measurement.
{"formula": "Sr5Ca2Sn3N2", "space_group": "Cmmm", "property": "Mössbauer parameters", "of": {"nucleus": "119Sn"}, "method": {"name": "r²SCAN", "program": "dft", "known_error": "In our tests its isomer shifts missed 27 measured ones by 0.12 mm/s on average, and its splittings were typically a quarter off, and too large for tin(II)."}, "notes": ["The parameters are for atoms at rest. Velocities are for the γ ray of 23.87 keV. The splitting has the sign of eQVzz, for the excited level's tabulated quadrupole moment Q of −132 mb (Stone, IAEA, INDC(NDS)-0833, 2021). A site's number counts its element's sites in the structure's order.", "The isomer shift is against CaSnO₃ or SnO₂, from the density at the nucleus by a straight line that is fitted to the measured shifts of 27 sites. How well it ranks similar crystals hasn't been tested.", "Spin–orbit coupling is left out, which can move the gradients at and beside Sn. In our tests it moved some heavy elements' by next to nothing, and Bi's in Bi₂Se₃ by over half."], "caution": "The crystal's structure or ground state is in some doubt; see the notes after the results.", "structure": {"cell": {"a": 4.876, "b": 25.664, "c": 5.291}, "sites": [["Sr", "2a", 0, 0, 0], ["Sr", "4i", 0, 0.198, 0], ["Sr", "4j", 0, 0.0965, 0.5], ["Ca", "4i", 0, 0.4036, 0], ["Sn", "2c", 0.5, 0, 0.5], ["Sn", "4j", 0, 0.2887, 0.5], ["N", "4i", 0, 0.1038, 0]], "relaxed_in": "r²SCAN", "starting_structure": "a calculated one from the Open Quantum Materials Database"}, "values": {"sites": {"Sn1": {"isomer_shift_mm_per_s": 1.73, "quadrupole_splitting_mm_per_s": 0.57, "Vzz_1e21_V_per_m2": -6.74, "asymmetry": 0.33, "Vzz_axis": "along a"}, "Sn2": {"isomer_shift_mm_per_s": 2.04, "quadrupole_splitting_mm_per_s": 2.26, "Vzz_1e21_V_per_m2": -26.8, "asymmetry": 0.34, "Vzz_axis": "along c"}}, "mean_isomer_shift_mm_per_s": 1.94}, "ground_state": {"method": "r²SCAN", "program": "dft", "energy_above_hull_meV_per_atom": 5, "magnetic_order": "none"}, "notes_on_the_results": {"notes": ["By Löwdin's projections, Sn1's valence shell holds 1.30 s and 3.36 p electrons, of which the p orbital along the axis of Vzz holds 1.12 electrons, and the two across it 1.12 each on average; Sn2's valence shell holds 1.38 s and 2.92 p electrons, of which the p orbital along the axis of Vzz holds 1.23 electrons, and the two across it 0.85 each on average. These counts move charge from anions to cations, so they compare only between sites with like neighbours, and to about 0.03 electron. In our tests such counts followed large changes of a gradient, but not always those of about 10%. In a few test crystals an s electron was worth about +3.6 mm/s of shift, and a p electron −0.4.", "The remaining notes are on the crystal's structure and ground state.", "The ground state's bands, in r²SCAN, touch or overlap only slightly, and that functional can close a real gap."]}, "run_times": {"this_property": ["r²SCAN single point with electric field gradients, 2 runs (12 atoms): 10 s (320 k-points) and 17 s (640 k-points) on 16 vCPUs (AMD EPYC).", "r²SCAN single point (12 atoms, 320 k-points): 13 s on 16 vCPUs (AMD EPYC).", "Together these used 11 vCPU-minutes."]}}